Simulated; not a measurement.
{"formula": "K2GeI2Cl2", "space_group": "I4/mmm", "property": "Bader charges", "method": {"name": "r²SCAN+rVV10, with Bader's analysis of the density", "program": "our DFT code", "known_error": "In our tests on over 100 crystals, our DFT code's and VASP's mean charges of an element differed by 0.01 e in the median, and by about 0.3 e at most, in perchlorates, where our DFT code's match a calculation with all the electrons."}, "notes": ["A Bader charge is not an oxidation state: in a salt it's usually smaller, and in an alloy it also counts how the atoms share the space.", "Our own script averages the atoms' charges, and gives any maximum of the density on a bond between two like atoms of a non-metal or metalloid to those atoms.", "The values leave out spin–orbit coupling.", "The remaining notes are on the crystal's structure and ground state.", "The gap of a halide in r²SCAN+rVV10 is typically 25 to 35% too narrow, by our tests."], "structure": {"cell": {"a": 5.177, "c": 17.541}, "sites": [["K", "4e", 0, 0, 0.3727], ["Ge", "2a", 0, 0, 0], ["I", "4e", 0, 0, 0.1701], ["Cl", "4c", 0, 0.5, 0]], "relaxed_in": "r²SCAN+rVV10", "starting_structure": "a calculated one from the Open Quantum Materials Database"}, "values": {"mean_charges_e": {"K": 0.86, "Ge": 1.03, "I": -0.67, "Cl": -0.71}, "mean_basin_volumes_Å3": {"K": 22.8, "Ge": 16.2, "I": 56.7, "Cl": 29.9}}, "ground_state": {"method": "r²SCAN+rVV10", "program": "our DFT code", "energy_above_hull_meV_per_atom": 29, "magnetic_order": "none"}, "run_times": {"this_property": ["Our DFT code, r²SCAN+rVV10 single point with Bader charges (7 atoms, 147 k-points): 24 s on 4 vCPUs (Intel Xeon)."]}}